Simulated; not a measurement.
{"formula": "Sr3EuN2Cl2", "space_group": "Cm", "property": "orbital make-up of the electronic states", "method": {"name": "r²SCAN, with Löwdin's projections of the states", "program": "our DFT code", "known_error": "In our tests on 61 crystals, our DFT code and VASP agreed within 0.05 eV on a centre and 1 point on a share nine times in ten, but another choice of orbitals often changes a share by 10 to 60% of itself, and typically moves a centre by 0.1 eV, or by 0.3 for an early metal's d and 0.7 for a metal's p."}, "notes": ["Our DFT code projects the states on free atoms' orbitals, made orthogonal by Löwdin's method, and our own script averages over energy, so counts and shares are approximate.", "A shell's centre is the mean energy of the middle 80% of its filled states, over all its element's atoms, and its marks are the means around their 10% and 90% points. Its count includes its share of the bonds, so a formally empty shell has one too.", "What a shell has below the lowest energy that is counted, as in the 2s bands of N, O and F, is left out, so its count can be short.", "Energies are from the valence-band top, and states are counted down to −12 eV. A shell may have gaps between its marks, so its centre is a mean and needn't be a level. Weight in a distant band can pull a mark far out, and the centre too.", "The shares of the highest filled and the lowest empty state are means over any states that are degenerate with them. Those within 0.3 eV can differ, since a flatter band nearby can outweigh that state.", "The rest of the states lies in shells that aren't named, such as most elements' outer s, or in no orbital, as between the atoms. Most metals' empty p shells aren't projected on, so their neighbours' counts and shares take in part of that weight.", "The empty d shell of Sr is projected on for the shares, and not for the counts.", "The d shells of Sr and Eu are wide enough to take in part of the neighbours' states, so their weight in the filled states can be too high.", "These states are calculated without spin–orbit coupling, which would split Eu 4f.", "The remaining notes are on the crystal's structure and ground state.", "r²SCAN can make the volume of a compound of divalent Eu 5% too small.", "r²SCAN puts europium's filled 4f states too high, so the real gap may be much wider than r²SCAN's.", "r²SCAN can choose the wrong magnetic order, or give one to a crystal that really has none."], "caution": "The crystal's structure or ground state is in some doubt; see the notes after the results.", "structure": {"cell": {"a": 14.213, "b": 3.854, "c": 6.671, "beta": 98.93}, "sites": [["Sr", "2a", 0, 0, 0], ["Sr", "2a", 0.1963, 0, 0.7345], ["Sr", "2a", 0.5031, 0, 0.5024], ["Eu", "2a", 0.6897, 0, 0.2272], ["N", "2a", 0.1004, 0, 0.362], ["N", "2a", 0.5994, 0, 0.8732], ["Cl", "2a", 0.3477, 0, 0.1203], ["Cl", "2a", 0.8494, 0, 0.6143]], "relaxed_in": "r²SCAN", "starting_structure": "a calculated one, made by putting other elements into a structure from the Materials Project or the Crystallography Open Database and relaxing it with the learned potential PET-OMat"}, "values": {"filled_shells": {"Eu 5d": {"electrons_per_atom": 1.2, "centre_eV": -3.08, "lower_mark_eV": -6.9, "upper_mark_eV": -1.6}, "Eu 4f": {"electrons_per_atom": 6.9, "centre_eV": -0.12, "lower_mark_eV": -0.2, "upper_mark_eV": 0.0}, "N 2p": {"electrons_per_atom": 4.6, "centre_eV": -2.42, "lower_mark_eV": -2.9, "upper_mark_eV": -2.1}, "Cl 3p": {"electrons_per_atom": 5.7, "centre_eV": -6.79, "lower_mark_eV": -7.3, "upper_mark_eV": -6.2}}, "shares_within_0.3_eV_of_the_valence_band_top_percent": {"Eu 4f": 96, "Sr 4d": 2, "Eu 5d": 1, "N 2p": 1}, "shares_within_0.3_eV_of_the_conduction_band_bottom_percent": {"Sr 4d": 61, "Eu 5d": 20, "Eu 4f": 14, "N 2p": 1, "Cl 3p": 1, "the rest": 3}, "shares_of_the_highest_filled_state_percent": {"Eu 4f": 98, "Sr 4d": 1, "Eu 5d": 1}, "shares_of_the_lowest_empty_state_percent": {"Sr 4d": 53, "Eu 4f": 28, "Eu 5d": 15, "N 2p": 1, "the rest": 3}, "other_spins_edge_below_the_valence_band_top_eV": 2.05, "other_spins_edge_above_the_conduction_band_bottom_eV": 0.14, "top_and_bottom_have_opposite_spins": false}, "ground_state": {"method": "r²SCAN", "program": "our DFT code", "energy_above_hull_meV_per_atom": 9, "magnetic_order": "ferromagnetic", "kind_of_order_is_decided_in_this_method": false}, "notes_on_the_results": {"notes": ["The remaining notes are on the crystal's structure and ground state.", "The magnetic order is undecided, since the lowest states are too close to rank with confidence."]}, "run_times": {"this_property": ["Our DFT code, r²SCAN single point with density of states, 2 runs (8 atoms, 600 k-points, 2,025-point k-mesh for the density of states, spin-polarised): 5.0 to 5.5 min each on 16 vCPUs (Intel Xeon).", "Of these, the runs added for the analysis of the shells (methods run: r²SCAN) used 81 vCPU-minutes.", "Of these, the runs added for the analysis of the band edges (methods run: r²SCAN) used 89 vCPU-minutes.", "A calculation may also rest on runs that weren't added for it."]}}